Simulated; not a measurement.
{"formula": "MgTi2Pd8", "space_group": "C2/m", "property": "relaxed structure and formation energy", "method": {"name": "r²SCAN", "program": "dft", "known_error": "On alloys and other crystals with few anions or none in our tests, it missed measured formation enthalpies by 0.05 eV per atom and volumes by 1.5% on average. Its competing phases and elements may have used any of our builds. Put on one zero, their energies agreed within 0.13 meV per atom in nine of ten, but about one magnetic run in fifty ended in another state."}, "notes": ["A learned potential took the relaxation's first steps, and DFT finished it. No distortion of lower symmetry was looked for, except any that an order of spins or orbitals brings, so the crystal may be unstable against one.", "The hull is built from a list of measured and predicted phases of these elements, in the same method. Most of those were relaxed by a learned potential and then loosely by DFT, which in a few left the potential's cell as it was.", "In our tests the cohesive energies of 22 transition metals missed by 0.4 eV per atom on average, and a compound carries its elements' errors in proportion.", "The states at the Fermi level are averaged over about 0.1 eV.", "A label such as Pd1 counts that element's sites, in the structure's order.", "The formation energy is relative to hcp Mg, ω-Ti (lower in r²SCAN than its usual form) and fcc Pd (ferromagnetic in r²SCAN, unlike the real metal; the moments lower that metal by about 10 meV per Pd atom).", "Our list of phases has no other structure of this formula, so none was compared."], "structure": {"cell": {"a": 13.938, "b": 3.948, "c": 6.342, "beta": 106.93}, "sites": [["Mg", "2a", 0, 0, 0], ["Ti", "4i", 0.2792, 0, 0.3337], ["Pd", "4i", 0.1015, 0, 0.4633], ["Pd", "4i", 0.1794, 0, 0.9165], ["Pd", "4i", 0.3522, 0, 0.7936], ["Pd", "4i", 0.4566, 0, 0.2759]], "relaxed_in": "r²SCAN", "before_relaxation": {"source": "a calculated one from the Alexandria database", "space_group": "C2/m", "cell": {"a": 14.062, "b": 3.977, "c": 6.389, "beta": 106.78}, "sites": [["Mg", "2a", 0, 0, 0], ["Ti", "4i", 0.2791, 0, 0.3341], ["Pd", "4i", 0.1015, 0, 0.4636], ["Pd", "4i", 0.1795, 0, 0.9162], ["Pd", "4i", 0.352, 0, 0.7931], ["Pd", "4i", 0.4566, 0, 0.2751]]}}, "values": {"formation_energy_eV_per_atom": -0.565, "energy_above_hull_meV_per_atom": 80, "cohesive_energy_eV_per_atom": 4.55, "band_gap_eV": 0.0, "states_at_fermi_level_per_eV_per_atom": 0.62, "unenhanced_sommerfeld_coefficient_mJ_per_K2_per_mol_of_atoms": 1.47, "density_g_per_cm3": 9.66, "volume_Å3_per_atom": 15.18, "magnetic_order": "none", "dimensions_of_bonding": 3, "is_polar": false, "nearest_neighbours_Å": {"Ti–Pd": 2.6, "Mg–Pd": 2.7}, "neighbours": {"Mg": "12 Pd at 2.70 to 2.88 Å [cuboctahedron]", "Ti": "10 Pd at 2.60 to 2.83 Å and 2 Ti at 3.16 Å [cuboctahedron]", "Pd1": "3 Ti (2 at 2.66 and 1 at 2.83 Å), 8 Pd at 2.75 to 3.00 Å and 1 Mg at 2.87 Å [cuboctahedron]", "Pd2": "3 Ti (1 at 2.61 and 2 at 2.70 Å), 1 Mg at 2.70 Å and 8 Pd at 2.74 to 2.82 Å [cuboctahedron]", "Pd3": "3 Ti (2 at 2.65 and 1 at 2.79 Å), 7 Pd at 2.74 to 2.98 Å and 2 Mg at 2.88 Å [cuboctahedron]", "Pd4": "1 Ti at 2.60 Å, 9 Pd at 2.75 to 2.98 Å and 2 Mg at 2.82 Å [cuboctahedron]"}, "shortest_distances_of_other_pairs_Å": {"Mg–Ti": 3.85, "Mg–Mg": 3.95}, "lowest_mixture_of_other_formulas": [{"formula": "MgTi3Pd12", "space_group": "P4/mmm", "share_of_atoms": 0.727, "formation_energy_eV_per_atom": -0.633, "structure_is_from": "Alexandria"}, {"formula": "TiPd3", "space_group": "P6_3/mmc", "share_of_atoms": 0.182, "formation_energy_eV_per_atom": -0.658, "structure_is_from": "the Materials Project"}, {"formula": "MgPd", "space_group": "Pm-3m", "share_of_atoms": 0.091, "formation_energy_eV_per_atom": -0.717, "structure_is_from": "the Materials Project"}], "energy_above_that_mixture_meV_per_atom": 80}, "notes_on_the_results": {"notes": ["No lower state came from starting with parallel or opposed spins."]}, "run_times": {"relaxation_and_ground_state": ["The learned potential PET-MAD, first guess at the structure, which DFT may not use (11 atoms): 14 s on 4 vCPUs (AMD EPYC).", "r²SCAN single point, 4 runs (11 atoms): from 18 s (72 k-points, spin-polarised) to 19 s (240 k-points, light settings) on 4 vCPUs, summing to 74 s.", "r²SCAN single point, 9 runs: from 7 s (11 atoms, 200 k-points, spin-polarised, light settings) to 27 s (22 atoms, 120 k-points, spin-polarised, light settings) on 16 vCPUs, summing to 2.5 min.", "r²SCAN relaxation, 2 runs (11 atoms): 20 s (243 k-points, 6 steps) and 26 s (600 k-points, 5 steps) on 16 vCPUs (Intel Xeon).", "r²SCAN single point with band energies (11 atoms, 270 k-points, bands at 348 k-points): 12 s on 16 vCPUs (Intel Xeon).", "Together these used 61 vCPU-minutes."]}}